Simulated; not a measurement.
{"formula": "C22H30MgN4O12", "space_group": "P-1", "property": "orbital make-up of the electronic states", "method": {"name": "r²SCAN+rVV10, with Löwdin's projections of the states", "program": "our DFT code", "known_error": "In our tests on 61 crystals, our DFT code and VASP agreed within 0.05 eV on a centre and 1 point on a share nine times in ten, but another choice of orbitals often changes a share by 10 to 60% of itself, and typically moves a centre by 0.1 eV, or by 0.3 for an early metal's d and 0.7 for a metal's p."}, "notes": ["Our DFT code projects the states on free atoms' orbitals, made orthogonal by Löwdin's method, and our own script averages over energy, so counts and shares are approximate.", "A shell's centre is the mean energy of the middle 80% of its filled states, over all its element's atoms, and its marks are the means around their 10% and 90% points. Its count includes its share of the bonds, so a formally empty shell has one too.", "Energies are from the valence-band top, and states are counted down to −12 eV. A shell may have gaps between its marks, so its centre is a mean and needn't be a level. Weight in a distant band can pull a mark far out, and the centre too.", "The shares of the highest filled and the lowest empty state are means over any states that are degenerate with them. Those within 0.3 eV can differ, since a flatter band nearby can outweigh that state.", "The rest of the states lies in shells that aren't named, such as most elements' outer s, or in no orbital, as between the atoms. Most metals' empty p shells aren't projected on, so their neighbours' counts and shares take in part of that weight.", "The remaining notes are on the crystal's structure and ground state.", "In a crystal of molecules, the gap in r²SCAN+rVV10 was typically 35 to 45% narrower than by G₀W₀ in our tests."], "caution": "Some of these results are doubtful; see the notes after them.", "structure": {"cell": {"a": 7.414, "b": 8.182, "c": 10.909, "alpha": 73.21, "beta": 76.49, "gamma": 81.15}, "sites": [["N", "2i", 0.3058, 0.5014, 0.4701], ["N", "2i", 0.3212, 0.5433, 0.9516], ["H", "2i", -0.0111, 0.7287, 0.5852], ["H", "2i", 0.0035, 0.1512, 0.7472], ["H", "2i", 0.0649, 0.485, 0.8374], ["H", "2i", 0.1358, 0.3629, 0.1606], ["H", "2i", 0.123, 0.5423, 0.2255], ["H", "2i", 0.1577, 0.876, 0.5146], ["H", "2i", 0.2057, 0.161, 0.7664], ["H", "2i", 0.2077, 0.6839, 0.6337], ["H", "2i", 0.292, 0.1733, 0.5138], ["H", "2i", 0.3255, 0.9197, 0.0827], ["H", "2i", 0.335, 0.1021, 0.9851], ["H", "2i", 0.3215, 0.4431, 0.5645], ["H", "2i", 0.36, 0.4162, 0.9841], ["H", "2i", 0.3864, 0.8749, 0.8584], ["H", "2i", 0.4371, -0.0065, 0.3599], ["Mg", "1a", 0, 0, 0], ["C", "2i", 0.0863, 0.4979, 0.1498], ["C", "2i", 0.1384, 0.7398, 0.5515], ["C", "2i", 0.168, 0.6119, 0.0207], ["C", "2i", 0.2088, 0.6568, 0.4411], ["C", "2i", 0.3713, 0.2296, 0.4174], ["C", "2i", 0.3903, 0.4052, 0.3797], ["C", "2i", 0.4247, 0.6227, 0.8285], ["C", "2i", 0.4524, 0.1298, 0.3319], ["C", "2i", 0.4476, 0.7974, 0.7916], ["C", "2i", 0.4594, 0.3362, 0.7821], ["C", "2i", 0.5046, 0.5194, 0.7429], ["O", "2i", 0.0957, 0.0962, 0.8009], ["O", "2i", 0.099, 0.7592, 0.9796], ["O", "2i", 0.1774, 0.7263, 0.3304], ["O", "2i", 0.2477, 0.0202, 0.0446], ["O", "2i", 0.3903, 0.2878, 0.7054], ["O", "2i", 0.4822, 0.2465, 0.8943]], "relaxed_in": "r²SCAN+rVV10", "starting_structure": "a measured one from the Crystallography Open Database"}, "values": {"filled_shells": {"N 2p": {"electrons_per_atom": 3.8, "centre_eV": -5.76, "lower_mark_eV": -10.4, "upper_mark_eV": -0.7}, "H 1s": {"electrons_per_atom": 0.6, "centre_eV": -5.81, "lower_mark_eV": -9.3, "upper_mark_eV": -3.5}, "C 2p": {"electrons_per_atom": 2.6, "centre_eV": -4.98, "lower_mark_eV": -9.0, "upper_mark_eV": -1.1}, "O 2p": {"electrons_per_atom": 4.9, "centre_eV": -3.54, "lower_mark_eV": -7.5, "upper_mark_eV": -0.9}}, "shares_within_0.3_eV_of_the_valence_band_top_percent": {"C 2p": 58, "N 2p": 21, "O 2p": 19, "H 1s": 1, "the rest": 1}, "shares_within_0.3_eV_of_the_conduction_band_bottom_percent": {"C 2p": 77, "O 2p": 13, "H 1s": 4, "N 2p": 1, "the rest": 5}, "shares_of_the_highest_filled_state_percent": {"C 2p": 65, "N 2p": 21, "O 2p": 13, "H 1s": 1, "the rest": 1}, "shares_of_the_lowest_empty_state_percent": {"C 2p": 77, "O 2p": 14, "H 1s": 4, "N 2p": 1, "the rest": 5}}, "ground_state": {"method": "r²SCAN+rVV10", "program": "our DFT code", "energy_above_hull_meV_per_atom": 122, "magnetic_order": "none"}, "notes_on_the_results": {"notes": ["What a shell has below the lowest energy that is counted, as in the 2s bands of N, O and F, is left out, so its count can be short. That limit may run through a band here, so the marks and centres of N 2p may depend on it."]}, "run_times": {"this_property": ["Our DFT code, r²SCAN+rVV10 single point with density of states (69 atoms, 48 k-points, 336-point k-mesh for the density of states): 3.9 min on 16 vCPUs (AMD EPYC)."]}}